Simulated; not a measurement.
{"formula": "MgGa2S4", "space_group": "C2/c", "property": "surface energy and band edges", "of": {"face": "(0 1 0)", "termination": "MgGa2S4, with 2 S at 1.72 Å beneath it as cut"}, "method": {"name": "r²SCAN on a slab, with HSE06 for the band edges that are marked so", "program": "our DFT code", "known_error": "In our tests on ten faces, ionisation energies were on average 0.4 eV off in HSE06 and 0.8 in r²SCAN, and up to 1.1 and 1.7 too low (MgO), and seven faces' affinities 0.3 and 0.4 eV off on average, and up to 0.9 and 1.2; the surface energy is untested."}, "notes": ["The cut breaks 5.1 Ga–S (2.32 Å) and 5.1 Mg–S (2.60 Å) bonds per nm², for the two new faces together.", "The slab is bare and stoichiometric. A learned potential (PET-OMat) chose its cut and starting positions, from which r²SCAN relaxed it, with its middle held. A reconstruction may have been missed.", "The remaining notes are on the crystal's structure and ground state.", "The gap in r²SCAN is typically 20 to 30% too narrow, by our tests."], "caution": "The crystal's structure or ground state is in some doubt; see the notes after the results.", "structure": {"cell": {"a": 12.861, "b": 22.63, "c": 6.411, "beta": 108.52}, "sites": [["Mg", "4e", 0, 0.044, 0.25], ["Mg", "4e", 0, 0.2188, 0.25], ["Mg", "4e", 0, 0.8699, 0.25], ["Ga", "8f", 0.1859, 0.2996, 0.8546], ["Ga", "8f", 0.2107, 0.3748, 0.3838], ["Ga", "8f", 0.215, 0.4597, 0.8849], ["S", "8f", 0.1061, 0.0442, 0.9802], ["S", "8f", 0.1078, 0.1325, 0.4803], ["S", "8f", 0.117, 0.3025, 0.4894], ["S", "8f", 0.1281, 0.217, 0.9959], ["S", "8f", 0.13, 0.3821, 0.0029], ["S", "8f", 0.1384, 0.4594, 0.5022]], "relaxed_in": "r²SCAN", "starting_structure": "a calculated one from the Materials Project", "slab": {"atoms": 84, "thickness_A": 22.6, "surface_cell": {"a": 6.41, "b": 12.41, "gamma": 100.8}}}, "values": {"surface_energy_J_per_m2": 0.55, "ionisation_energy_eV": 6.19, "electron_affinity_eV": 3.55, "ionisation_energy_hse06_eV": 6.59, "electron_affinity_hse06_eV": 3.37, "gap_at_face_eV": 2.65, "tensile_surface_stress_averaged_over_directions_N_per_m": 0.3, "outer_atoms_move_out_from_slab_middle_A": {"Mg": -0.35, "S": {"least": 0.13, "greatest": 0.25}, "Ga": -0.38}}, "ground_state": {"method": "r²SCAN", "program": "our DFT code", "energy_above_hull_meV_per_atom": 0, "magnetic_order": "none"}, "notes_on_the_results": {"notes": ["Another cut of this face gives 0.53 J/m².", "The remaining notes are on the crystal's structure and ground state.", "Only estimates put some other structures of this formula higher, so one may still be lower. They rest partly on a stored DFT result in ABINIT's r²SCAN, shifted by a fit to the scale of our DFT code's r²SCAN, and partly on a structure that a learned potential relaxed, and DFT didn't."]}, "run_times": {"this_property": ["The learned potential PET-OMat, first guess at the structure, which DFT may not use (42 atoms): 8 s on 4 vCPUs (AMD EPYC).", "The learned potential PET-OMat, screening and relaxations of candidate slabs, 4 runs: from 2.3 min (at most 128 atoms, 1 face) to 13 min (at most 128 atoms, 14 faces) on 16 vCPUs (AMD EPYC), summing to 26 min.", "Our DFT code, r²SCAN relaxation in a fixed cell, 8 runs (cell with vacuum): from 19 s (42 atoms, 6 k-points, 5 steps) to 86 s (126 atoms, 3 k-points, 6 steps) on 16 vCPUs, summing to 5.4 min.", "Our DFT code, r²SCAN single point, 12 runs: from 10 s (42 atoms, 16 k-points) to 65 s (126 atoms, 4 k-points, cell with vacuum) on 16 vCPUs (AMD EPYC), summing to 4.8 min.", "Our DFT code, r²SCAN single point, 3 runs (42 atoms, 2 k-points, cell with vacuum): 11 to 17 s each on 4 vCPUs (AMD EPYC), summing to 45 s.", "Our DFT code, r²SCAN single point with band energies, 5 runs: from 12 s (42 atoms, 12 k-points, bands at 1 k-point) to 2.6 min (126 atoms, 4 k-points, bands at 10 k-points, cell with vacuum) on 16 vCPUs, summing to 6.6 min.", "Our DFT code, r²SCAN single point with band energies (42 atoms, 10 k-points, bands at 1 k-point): 22 s on 4 vCPUs (AMD EPYC).", "Our DFT code, HSE06 single point with band energies (42 atoms, 10 k-points, bands at 2 k-points): 30 s on 32 vCPUs (AMD EPYC).", "Our DFT code, HSE06 single point, 4 runs (2 k-points, cell with vacuum): from 27 s (42 atoms) to 99 s (84 atoms) on 16 vCPUs, summing to 3.2 min.", "Together these used 13 vCPU-hours.", "These runs were for 4 cuts of its faces together."]}}